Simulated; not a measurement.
{"property": "adsorption energy", "adsorbate": "pyridine", "adsorbate_name": "pyridine", "adsorbate_formula": "C5H5N", "surface": "bare monoclinic HfO₂(-111)", "series": ["Adsorption of aromatic rings on bare monoclinic HfO₂(-111), changing the ring", "Adsorption of pyridine on bare oxides, changing the oxide", "Adsorption of pyridine on bare HfO₂, changing its form and face", "Adsorption of pyridine on monoclinic HfO₂(-111), changing how the surface is ended"], "definition": "The energy of the slab with one adsorbate, less those of the relaxed clean slab and the free adsorbate, so that a negative one means binding. It has no zero-point, thermal or spin–orbit term.", "method": "Plane-wave PAW DFT, with a dipole correction and Gaussian smearing of 0.01 eV, extrapolated to none. r²SCAN+rVV10 relaxed the slabs at a cutoff of 570 eV with the Γ point. rev-vdW-DF2, RPBE-D3, HSE06-D3 and ωB97M-V are self-consistent single points on those structures, at 510 eV (570 for ωB97M-V). D3 is the dftd3 library's, with zero damping for RPBE and Becke–Johnson damping for HSE06. The free adsorbate is in a box, at Γ, relaxed from a conformer that the learned potential OrbMol chose. The DFT code's cutoffs are the middle of a smooth edge, and its single points have its search for lower electronic states. The slab's runs have no spin, and that with the adsorbate was tested for a magnetic state.", "slab": "The slab was cut from the bulk crystal, with 3 trilayers, of which the lowest is held. Its back is bare and relaxed. Its cell has 72 O and 36 Hf, and one adsorbate on one side, which is 0.76 per nm².", "search": "The learned potential PET-MAD with D3 and another learned potential proposed poses from 240 starts and 64 further moves. DFT took a few steps in 10 trials, and went on to relax 5. The search was for the whole molecule, and didn't look for its reactions, whose products may lie much lower. Starts were put in contact, so a barrier may lie between the gas and a structure here.", "known_errors": "Against 25 measured energies of small molecules on bare MgO, TiO₂ and ZnO, r²SCAN+rVV10 passed our check. It missed them by 0.12 eV on average (20% of their mean), always binding too strongly, and changes between like cases by 0.08 eV (23%). The other methods' errors in the energies were 9% in rev-vdW-DF2, 17% in RPBE-D3, 24% in HSE06-D3 and 19% in ωB97M-V. In 76 adsorptions of molecules on silicon and, less often, its oxide and nitride, mostly weak ones, the mean differences from our values corrected to CCSD(T) were 8% (0.05 eV) for r²SCAN+rVV10, 10% for rev-vdW-DF2, 12% for ωB97M-V, 15% for RPBE-D3 and 17% for HSE06-D3. In 70 random cases, two searches that were at least as thorough as this one differed by over 0.05 eV in five (by up to 1.2 eV, or about 50%), and in a sixth only one of them found a minimum with the molecule whole. So a lower structure is missed in a few per cent or more. In 25 cases, 1.3 to 2 times the area moved the energy by 0.02 eV on average (1%), and 0.19 at most. In 27 cases on nine crystalline faces, a slab half as thick again moved it by 0.01 eV on average (1%) and 0.08 at most, but on rutile TiO₂(110) the thickness moved it by up to 0.3 eV (12%).", "adsorption_energy_eV": {"r²SCAN+rVV10": -1.52, "rev-vdW-DF2": -1.34, "RPBE-D3": -1.29, "HSE06-D3": -1.56, "ωB97M-V": -1.55}, "agreement": "The 5 functionals agree on the sign. They span 0.27 eV, or 18% of r²SCAN+rVV10's value.", "log10_of_the_desorption_rate_per_s": {"about": "Only an estimate, which takes the binding energy for the barrier. Its prefactor of 1e16 per second is assumed, and could be off by two or three powers of ten. Each 0.1 eV of error in the energy is about another, and r²SCAN+rVV10 mostly binds too strongly, so the true rate is probably higher, and may lie outside the range. A reaction may come first.", "150 °C": {"r²SCAN+rVV10": -2, "range_over_the_functionals": [-3, 1]}, "300 °C": {"r²SCAN+rVV10": 3, "range_over_the_functionals": [2, 5]}}, "in_r²SCAN+rVV10": {"geometry": {"about": "A bond here is a distance within 0.4 Å of the sum of two covalent radii, or 0.3 Å with H.", "binding": "Its N is bonded to 1 Hf of the surface.", "bonds_to_the_surface": {"adsorbate N (which had bonds to 2 C) to surface Hf (which had bonds to 6 O)": {"ang": [2.37], "bond_index_ICOBI": [0.38]}}, "height_of_its_lowest_N_over_the_outermost_O_ang": 1.02, "angles_free_and_adsorbed_deg": {"at its bonded N": [[117.1], [118.6]]}, "largest_move_in_the_slab_but_for_H_ang": {"O": 0.16}, "shortest_distance_to_its_periodic_images_ang": 8.02}, "parts_of_the_energy_eV": {"straining_the_slab": 0.31, "straining_the_adsorbate": 0.03, "joining_the_two_in_those_shapes": -1.86}, "rVV10's_term_within_the_whole_eV": -0.36, "bader_charges_e": {"net_on_the_adsorbate's_atoms": 0.06, "at_its_closest_bonds_before_and_after": {"adsorbate N (which had bonds to 2 C)": [-1.24, -1.35], "surface Hf (which had bonds to 6 O)": [2.69, 2.71]}}, "dipole_of_the_free_adsorbate_debye": 2.27, "shift_of_the_vacuum_level_on_adsorption_eV": -1.1, "other_relaxed_structures": [{"binding": "Its N is bonded to 1 Hf of the surface.", "closest_bonds": ["adsorbate N (which had bonds to 2 C) to surface Hf (which had bonds to 6 O), 2.39 Å"], "energy_from_the_same_zero_eV": -1.48}, {"binding": "Its N is near enough to the surface's Hf for a long or partial bond.", "closest_bonds": ["adsorbate N (which had bonds to 2 C) to surface Hf (which had bonds to 6 O), 3.12 Å"], "energy_from_the_same_zero_eV": -0.94}], "structure": {"about": "In Å, from the slab's nearest atom, with z along the outward normal.", "cell_ang": [[11.87, 0.0, 0.0], [-4.945, 11.033, 0.0], [0.0, 0.0, 30.0]], "adsorbate": ["C 0.58 -4.09 3.79", "C 0.44 -2.90 3.09", "C 0.55 -2.91 1.71", "N 0.81 -4.04 1.02", "C 0.94 -5.19 1.70", "C 0.82 -5.25 3.08", "H 0.49 -4.10 4.87", "H 0.25 -1.96 3.60", "H 0.42 -2.00 1.14", "H 1.09 -6.09 1.12", "H 0.92 -6.21 3.58"], "nearest_atoms_of_the_slab": ["O 0.00 0.00 0.00", "Hf 1.02 -4.23 -1.32", "O -0.65 -7.29 0.01", "O -0.15 -2.44 -1.21", "O 3.00 -4.69 -0.61", "O -0.96 -4.79 -1.10", "O 2.28 -8.23 -0.43", "Hf 1.09 -0.79 -1.46", "O 1.43 -6.23 -1.91", "O 2.94 -0.88 -0.45", "Hf 0.43 -8.14 -1.43", "Hf 3.49 -6.70 -1.17", "Hf -2.14 -3.03 -1.20", "O 2.22 -2.69 -2.11", "O -2.73 -0.96 -0.55", "Hf -2.18 -6.45 -0.92"]}}, "orbital_levels_from_the_vacuum_eV": {"about": "A thin slab's edges differ from a thick crystal's, and may be those of either face. An empty level within 1.2 eV of the vacuum is left out.", "r²SCAN+rVV10": {"clean_slab_over_the_whole_zone": {"highest_filled": -6.84, "lowest_empty": -2.36}, "free_adsorbate": {"highest_filled": -6.22, "lowest_empty": -1.66}, "clean_slab_on_the_mesh": {"highest_filled": -6.86, "lowest_empty": -2.3}, "with_the_adsorbate_on_the_mesh": {"highest_filled": -5.76, "lowest_empty": -2.21, "shares_of_those_on_the_adsorbate": [0.0, 0.94]}}, "HSE06": {"clean_slab_over_the_whole_zone": {"highest_filled": -7.52, "lowest_empty": -1.91}, "free_adsorbate": {"highest_filled": -7.09, "lowest_empty": -1.31}, "with_the_adsorbate_on_the_mesh": {"highest_filled": -6.45, "lowest_empty": -1.81, "shares_of_those_on_the_adsorbate": [0.0, 0.93]}}}, "runs_below": "They are those on the slab with its adsorbate, and any that ran out of memory. The references' had like inputs, and are left out with their warnings. The first steps were stopped after six on purpose, which the DFT code can call a failure.", "run_times": ["relaxations with a learned potential, and not DFT (119 atoms): 30 s on one shared H100.", "search for poses with the learned potential PET-MAD-S 1.6.0 and D3 (119 atoms): 2,231 s on 16 vCPUs (AMD EPYC).", "r²SCAN+rVV10 first steps from several poses in the DFT code, 3 runs (119 atoms): 333 to 680 s each on 8 vCPUs (AMD EPYC).", "r²SCAN+rVV10 relaxation, 5 runs (119 atoms): 46 to 520 s each on 8 vCPUs (AMD EPYC).", "r²SCAN+rVV10 single point, 2 runs (119 atoms): 586 to 792 s each on 8 vCPUs (AMD EPYC).", "run in the DFT code that needed more memory: 294 s on 8 vCPUs (AMD EPYC).", "r²SCAN+rVV10 single point (119 atoms): 320 s on 16 vCPUs (AMD EPYC).", "rev-vdW-DF2 and RPBE single points (119 atoms): 57 s on 8 vCPUs (AMD EPYC).", "HSE06 single point (119 atoms): 26 s on one H200.", "ωB97M-V single point (119 atoms): 47 s on one H200."]}